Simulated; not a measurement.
{"formula": "La3CoGe", "space_group": "P2_1/m", "property": "orbital make-up of the electronic states", "method": {"name": "r²SCAN, with Löwdin's projections of the states", "program": "our DFT code", "known_error": "In our tests on 61 crystals, our DFT code and VASP agreed within 0.05 eV on a centre and 1 point on a share nine times in ten, but another choice of orbitals often changes a share by 10 to 60% of itself, and typically moves a centre by 0.1 eV, or by 0.3 for an early metal's d and 0.7 for a metal's p."}, "notes": ["Our DFT code projects the states on free atoms' orbitals, made orthogonal by Löwdin's method, and our own script averages over energy, so counts and shares are approximate.", "A shell's centre is the mean energy of the middle 80% of its filled states, over all its element's atoms, and its marks are the means around their 10% and 90% points. Its count includes its share of the bonds, so a formally empty shell has one too.", "Energies are from the Fermi level, and states are counted down to −12 eV, or −17 for La 5d, Ge 4s and Ge 4p. A shell may have gaps between its marks, so its centre is a mean and needn't be a level. Weight in a distant band can pull a mark far out, and the centre too.", "Densities of states are of both spins, and are converged to about 5%, except beside narrow peaks and in dips. Those at the Fermi level are averaged over about 0.1 eV, so beside a steep edge they take in its tail.", "The rest of the states lies in shells that aren't named, such as most elements' outer s, or in no orbital, as between the atoms. Most metals' empty p shells aren't projected on, so their neighbours' counts and shares take in part of that weight.", "The d shell of La is wide enough to take in part of the neighbours' states, so its weight in the filled states and at the Fermi level can be too high.", "The f shell of La is empty in the free atom, so its count is mixed in from other states, and its weight in the filled states and at the Fermi level depends much on the projection.", "The remaining notes are on the crystal's structure and ground state.", "r²SCAN puts the magnetic metals Cr, Fe and Co too low in energy beside many of their compounds, so one that has been made can seem unstable, most of all where that element is among its competing phases."], "values": {"filled_shells": {"La 5d": {"electrons_per_atom": 2.3, "centre_eV": -1.77, "lower_mark_eV": -4.2, "upper_mark_eV": -0.3}, "La 4f": {"electrons_per_atom": 0.2, "centre_eV": -1.49, "lower_mark_eV": -2.6, "upper_mark_eV": -0.3}, "Co 3d": {"electrons_per_atom": 7.9, "centre_eV": -1.86, "lower_mark_eV": -2.6, "upper_mark_eV": -1.0}, "Ge 4s": {"electrons_per_atom": 1.4, "centre_eV": -8.2, "lower_mark_eV": -8.4, "upper_mark_eV": -7.1}, "Ge 4p": {"electrons_per_atom": 2.9, "centre_eV": -2.08, "lower_mark_eV": -3.1, "upper_mark_eV": -0.8}}, "states_at_the_fermi_level_per_eV_per_atom": 0.88, "mean_states_per_eV_per_atom_in_ranges_from_the_fermi_level": {"−1.5 to 0 eV": 0.89, "−0.3 to 0 eV": 0.74, "0 to 0.3 eV": 1.04, "0 to 1.5 eV": 1.04}, "shares_at_the_fermi_level_percent": {"La 5d": 64, "Co 3d": 14, "La 4f": 6, "Ge 4p": 5, "Ge 4s": 1, "the rest": 11}, "states_at_the_fermi_level_per_eV_per_atom_of_its_element": {"La 5d": 0.94, "La 4f": 0.087, "Co 3d": 0.59, "Ge 4s": 0.024, "Ge 4p": 0.23}}, "structure": {"cell": {"a": 5.64, "b": 7.011, "c": 7.15, "beta": 107.31}, "sites": [["La", "2e", 0.1168, 0.25, 0.1251], ["La", "4f", 0.3246, 0.0203, 0.7052], ["Co", "2e", 0.6811, 0.25, -0.0003], ["Ge", "2e", 0.8179, 0.25, 0.6896]], "relaxed_in": "r²SCAN", "starting_structure": "a calculated one from the Alexandria database"}, "ground_state": {"method": "r²SCAN", "program": "our DFT code", "energy_above_hull_meV_per_atom": 105, "magnetic_order": "none"}, "notes_on_the_results": {"notes": ["Within 1.5 eV of the Fermi level the density of states, per eV and atom and averaged over about 0.1 eV, is highest (1.56) at the upper end of that range. Within 1.5 eV of the Fermi level it is lowest (0.36) at −0.60 eV."]}, "run_times": {"this_property": ["Our DFT code, r²SCAN single point with density of states (10 atoms, 175 k-points, 1,200-point k-mesh for the density of states): 47 s on 16 vCPUs (AMD EPYC)."]}}